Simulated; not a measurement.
{"material": "monolayer GaSe on Ag(111)", "family": "contacts to monolayer semiconductors", "design": {"channel": "GaSe", "contact": "Ag", "face": null}, "system": "monolayer GaSe on Ag(111)", "channel": "GaSe", "contact": "Ag", "contact_structure": "fcc", "contact_face": "(111)", "method": "One unstrained sheet on a slab of the contact, relaxed in r²SCAN+rVV10 by our DFT code, with 0.1 eV of Gaussian smearing, from a structure that the learned potential PET-MAD had chosen and relaxed. The free sheet's HSE06 band edges, with spin–orbit shifts from r²SCAN in VASP, are placed by the electrostatic potential at the sheet's innermost atoms. The values are the cells' weighted mean.", "check_against_measurements": {"summary": "Against published spectra of 18 monolayers on clean conductors (such as those of Bruix et al.), hole barriers were 0.20 eV off (root mean square, and 0.64 at worst), and the change from one channel to another 0.13 eV off, while three monolayer transistors' electron barriers (Xing et al. and Liu et al.) were 0.16 to 0.63 eV under the calculated ones. The change from one contact to another is much less sure: in those spectra it was 0.23 eV off, no better than predicting no change (0.20), and in devices, mostly of thicker flakes that were calculated as one sheet, it was 0.34 eV off against 0.42, a gain that rests on one laboratory's series, with only 5 of 14 large calculated changes measured at half their size or more. One more measured contact gave no result, as its relaxation didn't settle. A later comparison, with one spectrum each of MoSSe, WSSe, PtTe₂, phosphorene, arsenene and PbI₂ (such as that of Sakano et al.), was worse: their hole barriers were 0.38 eV off (0.73 for phosphorene), and a change of channel 0.41 eV, against 0.73 for predicting none. Beyond those, only the dichalcogenides of Mo and W, PtSe₂, InSe and GaSe were compared. The other properties, the metallic compounds and most of the other contacts weren't.", "properties": {"electron barrier": {"bar": "missed, with an error of 0.23 eV in a change of contact in spectra, against 0.20 for predicting no change, though it met the bar in devices and, over all the spectra, for a change of channel", "least_change_taken_as_resolved": "0.45 eV"}, "hole barrier": {"bar": "missed, with an error of 0.23 eV in a change of contact in spectra, against 0.20 for predicting no change, though it met the bar in devices and, over all the spectra, for a change of channel", "least_change_taken_as_resolved": "0.45 eV"}}, "failed": {"a barrier's change between two contacts, against spectra": "an error in a change of 0.23 eV, against a bar of 0.40 and 0.20 for predicting no change, though it beat that against devices"}}, "limits": "This is an ideal, clean and static contact to an undoped sheet, unlike a metal that is evaporated straight onto one. The free sheet's edges are moved rigidly, which leaves out the contact's screening of the gap and the mixing of their states. Barriers read from transistors can be far lower. Only pure Fe, Co and Ni have spin, and no charge density wave is looked for, though a contact's free top layer can relax into one. The sheet can shift one thin slab's work function by up to about 0.3 eV.", "definitions": "The electron barrier is the sheet's conduction edge less the Fermi level, and the hole barrier the Fermi level less its valence edge. The spacing is between the two facing planes of atoms. The work of separation parts the two without letting either relax.", "free_sheet": {"structure": "GaSe type", "lattice_A": [3.75, 3.75], "ionisation_energy_eV": 6.312, "electron_affinity_eV": 3.324}, "values": {"electron_barrier_eV": 0.596, "hole_barrier_eV": 2.392, "work_function_of_slab_underside_eV": 4.538, "vacuum_level_change_on_adding_sheet_eV": -0.595, "rigid_work_of_separation_J_per_m2": 0.503, "spacing_between_outer_planes_A": 2.867}, "cells": [{"contact_thickness": "4 planes", "contact_strains": [-0.0063, -0.0063], "area_A2": 85.26, "weight": 0.5, "values": {"electron_barrier_eV": 0.588, "hole_barrier_eV": 2.4, "work_function_of_slab_underside_eV": 4.555, "vacuum_level_change_on_adding_sheet_eV": -0.616, "rigid_work_of_separation_J_per_m2": 0.528, "spacing_between_outer_planes_A": 2.844}, "largest_force_eV_per_A": 0.009, "structure_from_learned_potential": {"cell_A": [[-1.875, 9.743, 0.0], [-7.5, -6.496, 0.0], [0.0, 0.0, 28.866]], "symbols": ["Ga", "Ga", "Se", "Se", "Ga", "Ga", "Se", "Se", "Ga", "Ga", "Se", "Se", "Ga", "Ga", "Se", "Se", "Ga", "Ga", "Se", "Se", "Ga", "Ga", "Se", "Se", "Ga", "Ga", "Se", "Se", "Ag", "Ag", "Ag", "Ag", "Ag", "Ag", "Ag", "Ag", "Ag", "Ag", "Ag", "Ag", "Ag", "Ag", "Ag", "Ag", "Ag", "Ag", "Ag", "Ag", "Ag", "Ag", "Ag", "Ag", "Ag", "Ag", "Ag", "Ag", "Ag", "Ag", "Ag", "Ag", "Ag", "Ag", "Ag", "Ag", "Ag", "Ag", "Ag", "Ag", "Ag", "Ag", "Ag", "Ag", "Ag", "Ag", "Ag", "Ag"], "positions_A": [[-8.843, 1.208, 20.69], [-8.842, 1.207, 18.24], [-8.842, 3.372, 21.866], [-8.851, 3.369, 17.045], [-10.717, 4.455, 20.69], [-10.717, 4.452, 18.236], [-10.718, 6.621, 21.863], [-10.719, 6.618, 17.031], [-6.969, 4.454, 20.688], [-6.969, 4.457, 18.232], [-6.966, 6.62, 21.864], [-6.962, 6.617, 17.032], [-8.842, 7.704, 20.689], [-8.843, 7.702, 18.227], [-8.841, 9.87, 21.864], [-8.844, 9.875, 17.034], [-3.217, 4.458, 20.688], [-3.212, 4.453, 18.23], [-3.216, 6.621, 21.866], [-3.209, 6.627, 17.046], [-5.091, 7.703, 20.688], [-5.092, 7.702, 18.239], [-5.091, 9.869, 21.865], [-5.085, 9.859, 17.041], [-6.965, 10.949, 20.688], [-6.97, 10.946, 18.231], [-6.966, 13.116, 21.862], [-6.967, 13.116, 17.039], [0.001, -0.0, 14.157], [-0.943, 4.866, 14.129], [-1.871, 2.174, 14.136], [-2.815, -0.532, 14.149], [-3.762, -3.241, 14.137], [-2.82, 7.037, 14.159], [-3.761, 4.336, 14.121], [-4.685, 1.628, 14.119], [-5.632, -1.078, 14.128], [-6.559, -3.786, 14.128], [-6.564, 3.784, 14.124], [-7.502, 1.075, 14.144], [-7.813, 2.706, 11.769], [-6.875, -2.165, 11.769], [-0.312, 1.624, 11.769], [-1.25, -1.083, 11.769], [-4.063, 5.954, 11.769], [-1.25, 6.496, 11.769], [-2.188, 3.789, 11.769], [-3.125, 1.083, 11.769], [-4.063, -1.624, 11.769], [-5.0, -4.33, 11.769], [-5.0, 3.248, 11.769], [-5.938, 0.541, 11.769], [-6.25, 2.165, 9.395], [-5.313, -2.706, 9.395], [-6.25, -5.413, 9.395], [-1.563, 8.12, 9.395], [-2.5, 5.413, 9.395], [-7.188, -0.541, 9.395], [-0.625, 3.248, 9.395], [-1.563, 0.541, 9.395], [-2.5, -2.165, 9.395], [-5.313, 4.872, 9.395], [-3.438, 2.706, 9.395], [-4.375, 0.0, 9.395], [-4.688, 1.624, 7.0], [-3.75, -3.248, 7.0], [-6.563, 3.789, 7.0], [-7.5, 1.083, 7.0], [-0.938, 4.872, 7.0], [-5.625, -1.083, 7.0], [-6.563, -3.789, 7.0], [0.0, 0.0, 7.0], [-2.813, 7.037, 7.0], [-3.75, 4.33, 7.0], [-1.875, 2.165, 7.0], [-2.813, -0.541, 7.0]]}, "structure_after_dft": {"cell_A": [[-1.875, 9.743, 0.0], [-7.5, -6.496, 0.0], [0.0, 0.0, 28.866]], "symbols": ["Ga", "Ga", "Se", "Se", "Ga", "Ga", "Se", "Se", "Ga", "Ga", "Se", "Se", "Ga", "Ga", "Se", "Se", "Ga", "Ga", "Se", "Se", "Ga", "Ga", "Se", "Se", "Ga", "Ga", "Se", "Se", "Ag", "Ag", "Ag", "Ag", "Ag", "Ag", "Ag", "Ag", "Ag", "Ag", "Ag", "Ag", "Ag", "Ag", "Ag", "Ag", "Ag", "Ag", "Ag", "Ag", "Ag", "Ag", "Ag", "Ag", "Ag", "Ag", "Ag", "Ag", "Ag", "Ag", "Ag", "Ag", "Ag", "Ag", "Ag", "Ag", "Ag", "Ag", "Ag", "Ag", "Ag", "Ag", "Ag", "Ag", "Ag", "Ag", "Ag", "Ag"], "positions_A": [[-8.838, 1.218, 20.619], [-8.838, 1.217, 18.187], [-8.837, 3.384, 21.774], [-8.846, 3.377, 16.996], [-10.714, 4.464, 20.613], [-10.714, 4.461, 18.179], [-10.713, 6.632, 21.765], [-10.715, 6.622, 16.975], [-6.965, 4.462, 20.604], [-6.961, 4.467, 18.167], [-6.966, 6.628, 21.765], [-6.958, 6.627, 16.974], [-8.838, 7.712, 20.6], [-8.839, 7.71, 18.161], [-8.833, 9.875, 21.766], [-8.845, 9.885, 16.979], [-3.212, 4.465, 20.602], [-3.209, 4.458, 18.165], [-3.213, 6.625, 21.772], [-3.204, 6.635, 16.995], [-5.086, 7.709, 20.612], [-5.088, 7.709, 18.178], [-5.09, 9.876, 21.769], [-5.082, 9.868, 16.988], [-6.961, 10.958, 20.601], [-6.967, 10.959, 18.163], [-6.962, 13.124, 21.761], [-6.964, 13.126, 16.972], [0.007, -0.002, 14.161], [-0.941, 4.87, 14.132], [-1.87, 2.172, 14.138], [-2.812, -0.532, 14.156], [-3.758, -3.246, 14.138], [-2.822, 7.034, 14.16], [-3.757, 4.33, 14.124], [-4.685, 1.625, 14.123], [-5.626, -1.083, 14.125], [-6.56, -3.79, 14.13], [-6.561, 3.783, 14.13], [-7.499, 1.073, 14.148], [-7.813, 2.706, 11.794], [-6.875, -2.165, 11.794], [-0.312, 1.624, 11.794], [-1.25, -1.083, 11.794], [-4.063, 5.954, 11.794], [-1.25, 6.496, 11.794], [-2.188, 3.789, 11.794], [-3.125, 1.083, 11.794], [-4.063, -1.624, 11.794], [-5.0, -4.33, 11.794], [-5.0, 3.248, 11.794], [-5.938, 0.541, 11.794], [-6.25, 2.165, 9.454], [-5.313, -2.706, 9.454], [-6.25, -5.413, 9.454], [-1.563, 8.12, 9.454], [-2.5, 5.413, 9.454], [-7.188, -0.541, 9.454], [-0.625, 3.248, 9.454], [-1.563, 0.541, 9.454], [-2.5, -2.165, 9.454], [-5.313, 4.872, 9.454], [-3.438, 2.706, 9.454], [-4.375, 0.0, 9.454], [-4.688, 1.624, 7.097], [-3.75, -3.248, 7.097], [-6.563, 3.789, 7.097], [-7.5, 1.083, 7.097], [-0.938, 4.872, 7.097], [-5.625, -1.083, 7.097], [-6.563, -3.789, 7.097], [0.0, 0.0, 7.097], [-2.813, 7.037, 7.097], [-3.75, 4.33, 7.097], [-1.875, 2.165, 7.097], [-2.813, -0.541, 7.097]]}}, {"contact_thickness": "5 planes", "contact_strains": [-0.0063, -0.0063], "area_A2": 85.26, "weight": 0.5, "values": {"electron_barrier_eV": 0.605, "hole_barrier_eV": 2.383, "work_function_of_slab_underside_eV": 4.521, "vacuum_level_change_on_adding_sheet_eV": -0.575, "rigid_work_of_separation_J_per_m2": 0.478, "spacing_between_outer_planes_A": 2.89}, "largest_force_eV_per_A": 0.008, "structure_from_learned_potential": {"cell_A": [[-1.875, 9.743, 0.0], [-7.5, -6.496, 0.0], [0.0, 0.0, 31.314]], "symbols": ["Ga", "Ga", "Se", "Se", "Ga", "Ga", "Se", "Se", "Ga", "Ga", "Se", "Se", "Ga", "Ga", "Se", "Se", "Ga", "Ga", "Se", "Se", "Ga", "Ga", "Se", "Se", "Ga", "Ga", "Se", "Se", "Ag", "Ag", "Ag", "Ag", "Ag", "Ag", "Ag", "Ag", "Ag", "Ag", "Ag", "Ag", "Ag", "Ag", "Ag", "Ag", "Ag", "Ag", "Ag", "Ag", "Ag", "Ag", "Ag", "Ag", "Ag", "Ag", "Ag", "Ag", "Ag", "Ag", "Ag", "Ag", "Ag", "Ag", "Ag", "Ag", "Ag", "Ag", "Ag", "Ag", "Ag", "Ag", "Ag", "Ag", "Ag", "Ag", "Ag", "Ag", "Ag", "Ag", "Ag", "Ag", "Ag", "Ag", "Ag", "Ag", "Ag", "Ag", "Ag", "Ag"], "positions_A": [[-13.647, -4.026, 23.155], [-13.649, -4.032, 20.706], [-13.646, -1.855, 24.309], [-13.651, -1.88, 19.491], [-15.52, -0.776, 23.135], [-15.516, -0.783, 20.679], [-15.521, 1.387, 24.307], [-15.513, 1.394, 19.493], [-11.772, -0.78, 23.132], [-11.77, -0.784, 20.672], [-11.769, 1.385, 24.303], [-11.77, 1.387, 19.484], [-13.645, 2.471, 23.143], [-13.642, 2.465, 20.689], [-13.643, 4.634, 24.314], [-13.654, 4.637, 19.509], [-8.022, -0.779, 23.141], [-8.02, -0.785, 20.686], [-8.024, 1.385, 24.313], [-8.009, 1.379, 19.504], [-9.894, 2.468, 23.137], [-9.899, 2.464, 20.682], [-9.893, 4.635, 24.302], [-9.895, 4.632, 19.493], [-11.772, 5.718, 23.141], [-11.772, 5.718, 20.687], [-11.773, 7.883, 24.306], [-11.768, 7.876, 19.482], [0.003, 0.01, 16.56], [-0.949, 4.878, 16.559], [-1.877, 2.158, 16.55], [-2.821, -0.548, 16.565], [-3.752, -3.248, 16.558], [-2.817, 7.047, 16.556], [-3.745, 4.332, 16.567], [-4.689, 1.622, 16.594], [-5.639, -1.082, 16.583], [-6.568, -3.781, 16.547], [-6.556, 3.798, 16.581], [-7.504, 1.092, 16.592], [-7.813, 2.706, 14.186], [-6.875, -2.165, 14.186], [-0.312, 1.624, 14.186], [-1.25, -1.083, 14.186], [-4.063, 5.954, 14.186], [-1.25, 6.496, 14.186], [-2.188, 3.789, 14.186], [-3.125, 1.083, 14.186], [-4.063, -1.624, 14.186], [-5.0, -4.33, 14.186], [-5.0, 3.248, 14.186], [-5.938, 0.541, 14.186], [-6.25, 2.165, 11.797], [-5.313, -2.706, 11.797], [-6.25, -5.413, 11.797], [-1.563, 8.12, 11.797], [-2.5, 5.413, 11.797], [-7.188, -0.541, 11.797], [-0.625, 3.248, 11.797], [-1.563, 0.541, 11.797], [-2.5, -2.165, 11.797], [-5.313, 4.872, 11.797], [-3.438, 2.706, 11.797], [-4.375, 0.0, 11.797], [-4.688, 1.624, 9.402], [-3.75, -3.248, 9.402], [-6.563, 3.789, 9.402], [-7.5, 1.083, 9.402], [-0.938, 4.872, 9.402], [-5.625, -1.083, 9.402], [-6.563, -3.789, 9.402], [0.0, 0.0, 9.402], [-2.813, 7.037, 9.402], [-3.75, 4.33, 9.402], [-1.875, 2.165, 9.402], [-2.813, -0.541, 9.402], [-3.125, 1.083, 7.0], [-4.063, 5.954, 7.0], [-5.0, 3.248, 7.0], [-5.938, 0.541, 7.0], [-6.875, -2.165, 7.0], [-4.063, -1.624, 7.0], [-5.0, -4.33, 7.0], [-7.813, 2.706, 7.0], [-1.25, 6.496, 7.0], [-2.188, 3.789, 7.0], [-0.312, 1.624, 7.0], [-1.25, -1.083, 7.0]]}, "structure_after_dft": {"cell_A": [[-1.875, 9.743, 0.0], [-7.5, -6.496, 0.0], [0.0, 0.0, 31.314]], "symbols": ["Ga", "Ga", "Se", "Se", "Ga", "Ga", "Se", "Se", "Ga", "Ga", "Se", "Se", "Ga", "Ga", "Se", "Se", "Ga", "Ga", "Se", "Se", "Ga", "Ga", "Se", "Se", "Ga", "Ga", "Se", "Se", "Ag", "Ag", "Ag", "Ag", "Ag", "Ag", "Ag", "Ag", "Ag", "Ag", "Ag", "Ag", "Ag", "Ag", "Ag", "Ag", "Ag", "Ag", "Ag", "Ag", "Ag", "Ag", "Ag", "Ag", "Ag", "Ag", "Ag", "Ag", "Ag", "Ag", "Ag", "Ag", "Ag", "Ag", "Ag", "Ag", "Ag", "Ag", "Ag", "Ag", "Ag", "Ag", "Ag", "Ag", "Ag", "Ag", "Ag", "Ag", "Ag", "Ag", "Ag", "Ag", "Ag", "Ag", "Ag", "Ag", "Ag", "Ag", "Ag", "Ag"], "positions_A": [[-13.647, -4.03, 23.061], [-13.647, -4.03, 20.63], [-13.648, -1.86, 24.208], [-13.649, -1.875, 19.429], [-15.522, -0.78, 23.042], [-15.521, -0.785, 20.605], [-15.521, 1.382, 24.207], [-15.516, 1.39, 19.429], [-11.773, -0.782, 23.043], [-11.77, -0.782, 20.606], [-11.769, 1.382, 24.205], [-11.773, 1.387, 19.421], [-13.645, 2.468, 23.053], [-13.645, 2.466, 20.619], [-13.643, 4.632, 24.214], [-13.654, 4.635, 19.441], [-8.021, -0.783, 23.051], [-8.018, -0.782, 20.616], [-8.024, 1.381, 24.213], [-8.012, 1.38, 19.438], [-9.894, 2.464, 23.046], [-9.899, 2.466, 20.61], [-9.895, 4.631, 24.202], [-9.898, 4.629, 19.42], [-11.772, 5.713, 23.046], [-11.771, 5.717, 20.61], [-11.774, 7.878, 24.204], [-11.769, 7.879, 19.422], [0.004, 0.003, 16.532], [-0.944, 4.871, 16.533], [-1.873, 2.16, 16.529], [-2.811, -0.546, 16.536], [-3.75, -3.246, 16.526], [-2.813, 7.037, 16.528], [-3.749, 4.328, 16.536], [-4.685, 1.619, 16.562], [-5.632, -1.084, 16.552], [-6.564, -3.786, 16.522], [-6.558, 3.794, 16.552], [-7.503, 1.087, 16.56], [-7.813, 2.706, 14.184], [-6.875, -2.165, 14.184], [-0.312, 1.624, 14.184], [-1.25, -1.083, 14.184], [-4.063, 5.954, 14.184], [-1.25, 6.496, 14.184], [-2.188, 3.789, 14.184], [-3.125, 1.083, 14.184], [-4.063, -1.624, 14.184], [-5.0, -4.33, 14.184], [-5.0, 3.248, 14.184], [-5.938, 0.541, 14.184], [-6.25, 2.165, 11.831], [-5.313, -2.706, 11.831], [-6.25, -5.413, 11.831], [-1.563, 8.12, 11.831], [-2.5, 5.413, 11.831], [-7.188, -0.541, 11.831], [-0.625, 3.248, 11.831], [-1.563, 0.541, 11.831], [-2.5, -2.165, 11.831], [-5.313, 4.872, 11.831], [-3.438, 2.706, 11.831], [-4.375, 0.0, 11.831], [-4.688, 1.624, 9.472], [-3.75, -3.248, 9.472], [-6.563, 3.789, 9.472], [-7.5, 1.083, 9.472], [-0.938, 4.872, 9.472], [-5.625, -1.083, 9.472], [-6.563, -3.789, 9.472], [0.0, 0.0, 9.472], [-2.813, 7.037, 9.472], [-3.75, 4.33, 9.472], [-1.875, 2.165, 9.472], [-2.813, -0.541, 9.472], [-3.125, 1.083, 7.104], [-4.063, 5.954, 7.104], [-5.0, 3.248, 7.104], [-5.938, 0.541, 7.104], [-6.875, -2.165, 7.104], [-4.063, -1.624, 7.104], [-5.0, -4.33, 7.104], [-7.813, 2.706, 7.104], [-1.25, 6.496, 7.104], [-2.188, 3.789, 7.104], [-0.312, 1.624, 7.104], [-1.25, -1.083, 7.104]]}}], "run_times": ["starting structure from the learned potential PET-MAD, 2 runs (76 to 88 atoms): 30 to 37 s each on 16 vCPUs (AMD EPYC).", "r²SCAN+rVV10 relaxation in our DFT code, 2 runs (76 to 88 atoms): 583 to 972 s each on 16 vCPUs (AMD EPYC, Intel Xeon).", "r²SCAN+rVV10 single point in our DFT code, 2 runs (76 to 88 atoms): 102 to 186 s each on 60 vCPUs (AMD EPYC).", "r²SCAN+rVV10 single points on the whole and its two parts in our DFT code, 2 runs (76 to 88 atoms): 206 to 221 s each on 16 vCPUs (AMD EPYC)."]}